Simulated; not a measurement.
{"formula": "Sr2MgCu2Zn", "space_group": "Ibam", "property": "relaxed structure and formation energy", "method": {"name": "r²SCAN", "program": "dft", "known_error": "On alloys and other crystals with few anions or none in our tests, it missed measured formation enthalpies by 0.05 eV per atom and volumes by 1.5% on average. Its competing phases and elements may have used any of our builds. Put on one zero, their energies agreed within 0.13 meV per atom in nine of ten, but about one magnetic run in fifty ended in another state."}, "notes": ["A learned potential took the relaxation's first steps, and DFT finished it. No distortion of lower symmetry was looked for, except any that an order of spins or orbitals brings, so the crystal may be unstable against one.", "The hull is built from a list of measured and predicted phases of these elements, in the same method. Most of those were relaxed by a learned potential and then loosely by DFT, which in a few left the potential's cell as it was.", "In our tests the cohesive energies of 22 transition metals missed by 0.4 eV per atom on average, and a compound carries its elements' errors in proportion.", "The states at the Fermi level are averaged over about 0.1 eV.", "The formation energy is relative to fcc Sr (ferromagnetic in r²SCAN, unlike the real metal; the moments lower that metal by about 8 meV per Sr atom), hcp Mg, fcc Cu and hcp Zn.", "Our list of phases has no other structure of this formula, so none was compared."], "values": {"formation_energy_eV_per_atom": -0.062, "energy_above_hull_meV_per_atom": 76, "cohesive_energy_eV_per_atom": 2.49, "band_gap_eV": 0.0, "states_at_fermi_level_per_eV_per_atom": 0.56, "unenhanced_sommerfeld_coefficient_mJ_per_K2_per_mol_of_atoms": 1.32, "density_g_per_cm3": 4.37, "volume_Å3_per_atom": 24.82, "magnetic_order": "none", "dimensions_of_bonding": 3, "is_polar": false, "nearest_neighbours_Å": {"Cu–Zn": 2.57, "Mg–Cu": 2.69, "Sr–Cu": 3.12}, "neighbours": {"Sr": "6 Cu at 3.12 to 3.98 Å, 2 Zn at 3.36 Å, 2 Mg at 3.39 Å and 4 Sr (2 at 3.98 and 2 at 4.09 Å)", "Mg": "4 Cu at 2.69 Å, 2 Zn at 3.04 Å, 2 Mg at 3.19 Å and 4 Sr at 3.39 Å [distorted cuboctahedron]", "Cu": "2 Zn at 2.57 Å, 2 Mg at 2.69 Å and 5 Sr at 3.12 to 3.70 Å", "Zn": "4 Cu at 2.57 Å, 2 Mg at 3.04 Å, 2 Zn at 3.19 Å and 4 Sr at 3.36 Å [distorted cuboctahedron]"}, "lowest_mixture_of_other_formulas": [{"formula": "SrCu", "space_group": "P6_3/mmc", "share_of_atoms": 0.367, "formation_energy_eV_per_atom": -0.076, "structure_is_from": "the Materials Project"}, {"formula": "Mg2Cu3Zn", "space_group": "P6_3/mmc", "share_of_atoms": 0.3, "formation_energy_eV_per_atom": -0.173, "structure_is_from": "Alexandria"}, {"formula": "SrZn", "space_group": "Pnma", "share_of_atoms": 0.233, "formation_energy_eV_per_atom": -0.201, "structure_is_from": "the Materials Project"}, {"formula": "SrMg2", "space_group": "P6_3/mmc", "share_of_atoms": 0.1, "formation_energy_eV_per_atom": -0.111, "structure_is_from": "the Materials Project"}], "energy_above_that_mixture_meV_per_atom": 76}, "structure": {"cell": {"a": 6.085, "b": 15.349, "c": 6.377}, "sites": [["Sr", "8j", 0.2455, 0.3336, 0], ["Mg", "4a", 0, 0, 0.25], ["Cu", "8j", 0.2327, 0.5929, 0], ["Zn", "4b", 0.5, 0, 0.25]], "relaxed_in": "r²SCAN", "before_relaxation": {"source": "a calculated one from the Alexandria database", "space_group": "Ibam", "cell": {"a": 6.251, "b": 15.207, "c": 6.344}, "sites": [["Sr", "8j", 0.2428, 0.3321, 0], ["Mg", "4a", 0, 0, 0.25], ["Cu", "8j", 0.237, 0.5974, 0], ["Zn", "4b", 0.5, 0, 0.25]]}}, "notes_on_the_results": {"notes": ["No lower state came from starting with parallel spins."]}, "run_times": {"relaxation_and_ground_state": ["The learned potential PET-MAD, first guess at the structure, which DFT may not use (12 atoms): 12 s on 4 vCPUs (Intel Xeon).", "r²SCAN single point, 4 runs (12 atoms): from 12 s (120 k-points, light settings) to 23 s (120 k-points, spin-polarised, light settings) on 4 vCPUs (AMD EPYC), summing to 70 s.", "r²SCAN single point (12 atoms, 320 k-points): 17 s on 16 vCPUs (Intel Xeon).", "r²SCAN relaxation, 2 runs (12 atoms): 13 s (144 k-points, 5 steps) and 27 s (320 k-points, 4 steps) on 16 vCPUs.", "r²SCAN single point with band energies (12 atoms, 147 k-points, bands at 169 k-points): 19 s on 16 vCPUs (AMD EPYC).", "Together these used 26 vCPU-minutes."]}}